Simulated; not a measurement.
{"formula": "RbTlCdO2", "space_group": "C2/m", "property": "spin–orbit splittings at the band edges", "method": {"name": "r²SCAN with spin–orbit coupling", "program": "dft", "known_error": "In our tests on 11 semiconductors with no atom heavier than tellurium, r²SCAN's split-off energies were typically 5% under the measured ones (in Carrier and Wei, arXiv:cond-mat/0403409), while its gaps are usually too narrow, and its spin splittings have had only one test against measurement (Sakano et al., arXiv:1205.3005)."}, "notes": ["The bands, and so the gap, were made self-consistent with spin–orbit coupling, with no atom moved.", "The crystal has an inversion, which with time reversal keeps every level twofold, so no band's spins are split.", "Coordinates of k are in the reciprocal axes of the conventional cell.", "The remaining notes are on the crystal's structure and ground state.", "The gap of an oxide of Zn, Cd, In or tetravalent Sn in r²SCAN+rVV10 is often half the real one."], "structure": {"cell": {"a": 17.217, "b": 3.792, "c": 7.438, "beta": 114.97}, "sites": [["Rb", "4i", 0.1301, 0, 0.2478], ["Tl", "4i", 0.183, 0, 0.7517], ["Cd", "4i", 0.4745, 0, 0.2901], ["O", "4i", 0.0691, 0, 0.8515], ["O", "4i", 0.3927, 0, 0.4746]], "relaxed_in": "r²SCAN+rVV10", "starting_structure": "a calculated one from the Alexandria database"}, "values": {"r²SCAN_gap_without_the_coupling_eV": 1.54, "r²SCAN_gap_with_the_coupling_eV": 1.52, "valence_top_at": "near k = (0.99, 0.26, −0.49)", "conduction_bottom_at": "near k = (1, 0, −0.13)", "valence_spin_splitting_meV": 0, "valence_spin_splitting_coefficient_α_eV_Å": 0, "conduction_spin_splitting_meV": 0, "conduction_spin_splitting_coefficient_α_eV_Å": 0}, "ground_state": {"method": "r²SCAN+rVV10", "program": "dft", "energy_above_hull_meV_per_atom": 117, "magnetic_order": "none"}, "notes_on_the_results": {"notes": ["Without the coupling, neither edge is a threefold level that lies clear of the other bands, so no split-off energy is given."]}, "run_times": {"this_property": ["r²SCAN single point, 2 runs (10 atoms): 13 s (48 k-points) and 31 s (200 k-points) on 4 vCPUs (Intel Xeon).", "r²SCAN single point with band energies, 3 runs (10 atoms, 48 k-points): from 14 s (bands at 15 k-points) to 30 s (bands at 87 k-points) on 4 vCPUs (Intel Xeon), summing to 60 s.", "r²SCAN+SOC single point with band energies (10 atoms, 48 k-points, with a search for the band edges over many further k-points): 6 s on 16 vCPUs (AMD EPYC).", "Together these used 8.5 vCPU-minutes."]}}